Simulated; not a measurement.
{"material": "amorphous SiO₂/largely crystalline HfO₂ with an oxide layer of 75% Ga and 25% Pr", "family": "dipole layers between amorphous silica and largely crystalline hafnia", "design": {"dopant": "Ga", "codopant": "Pr", "share": 25}, "added_cations_1e14_per_cm2": {"Ga": 5.44, "Pr": 1.81}, "method": "Learned potentials made this structure. NEP89 quenched the two films, and PET-MAD relaxed them, and then, with every mass set to 25 u, melted the middle of the stack at 5000 K, held it at 3200 K for 4.5 ps, cooled it to 1400 K in 9 ps and then to 100 K, and relaxed it. r²SCAN in our DFT code at 500 eV (PAW, Γ point, dipole correction) then relaxed it for up to 12 steps, towards 0.12 eV/Å. Atoms tagged 0 stayed where the potentials put them, and those tagged 2 moved as one body. The undoped stacks' and crystalline oxides' values were calculated beforehand in our DFT code, with the same PAW files. A threshold shift is the vacuum step of a blank, which is the same stack with a layer of HfO₂, less this stack's. The learned potential is poor for open 4f shells, so it melted La in place of Pr, and only the DFT relaxation tells the two apart. There Pr is trivalent, with its 4f electrons held in the core, so their levels are left out of the gap.", "check_against_measurements": "This method missed its check: for six elements, differences between mean shifts were 0.32 V off, where 0.25 was allowed and predicting no change gives 0.44. That supports a large change's direction, and not its size. The other quantities are unchecked. No measured shift was compared for Ga. No measured shift was compared for Pr.", "limits": "There is no silicon channel, gate metal or fixed charge, and the layer was put at the interface by hand. The potentials have no explicit long-range electrostatics. PET-MAD's energies favour large dipoles more than r²SCAN's do, so it probably exaggerates differences between layers. The slab's free faces can set its gap. The melt's height is fixed by an assumed volume for each oxide, which the added thickness mostly repeats.", "note": "This is one small glass. Its step scatters from glass to glass by 0.6 to 1.2 V, depending on the layer, so only the mean of many is a prediction. A state's shares are as our DFT code divides it among the atoms, and another division would give other shares.", "caution": "Some of these results are doubtful; see the notes after them.", "zero_of_the_shifts": "The blank only adds HfO₂ to HfO₂, which should shift nothing, yet its vacuum step lies 0.26 ± 0.05 V from that of the stack with no layer, for an unknown cause. So the zero of these shifts is unsure by about that much, and those from the blank were mostly more negative than the measured ones. This layer's mean shift is negative from the blank and positive from the stack with no layer, so the calculation doesn't show which way it moves a threshold.", "threshold_shift_of_all_cells_V": {"mean": -0.034, "standard_error": 0.068, "cells": 127, "mean_from_the_stack_with_no_layer": 0.227}, "r2SCAN": {"vacuum_step_hafnia_less_silica_eV": -2.159, "slab_gap_eV": 3.767, "highest_filled_state_shares": {"O": 0.95, "Si": 0.03, "Hf": 0.0, "Ga": 0.0, "Pr": 0.01}, "lowest_empty_state_shares": {"O": 0.46, "Si": 0.0, "Hf": 0.51, "Ga": 0.01, "Pr": 0.02}, "threshold_shift_V": 1.069, "largest_force_left_eV_per_angstrom": 0.09, "dopants": {"Ga": {"effective_coordination_number": 3.92, "oxygen_bond_angstrom": 1.867, "share_of_its_oxygens_on_Si": 0.2, "share_of_its_oxygens_on_Hf": 0.75}, "Pr": {"effective_coordination_number": 5.39, "oxygen_bond_angstrom": 2.404, "share_of_its_oxygens_on_Si": 0.33, "share_of_its_oxygens_on_Hf": 0.58}}, "Si_O_Si_bridges": 44, "oxygens_on_one_Si": 8, "O_O_bonds": 0}, "structure_from_the_learned_potentials": {"cell_angstrom": [10.5, 10.5, 29.0], "elements": "O O O Si O O Si Si O O O O O O Si O O Si Si O O O Si O O Si Si Si Si O O O Si Si O O O O O O O O O Si O Si O O O O O O Si Si Si O Si O Si O Si O O Si O Si Si O O O O O O O Hf Hf O O O Hf O O O Hf O Hf Hf O O O O Hf O Hf O O Hf O Hf O Hf O O Hf O Hf O O O O O O Hf O O O O Hf Hf Hf O O O O O Hf O Hf O O O Hf Hf Hf O O Hf O Hf O O O O O O O Ga O O Pr Ga O O Pr Ga Ga O Ga O O O O O Ga", "tags": "01010100010011000111100111110000001010000111001100110011100000001111001121211112211112222111111121111222212212222111221122211112121121122122112111111111111111111111", "positions_angstrom": [[1.491, 1.993, 8.814], [3.858, 1.264, 9.532], [9.067, 2.102, 5.308], [4.422, 10.002, 13.265], [9.126, 8.83, 7.466], [6.288, 5.334, 13.545], [10.117, 4.784, 8.19], [3.852, 3.66, 6.477], [1.049, 8.034, 7.533], [4.764, 8.289, 10.508], [8.272, 7.332, 5.466], [5.706, 0.946, 8.035], [7.069, 2.226, 9.723], [0.548, 10.118, 8.768], [5.2, 6.271, 7.092], [8.322, 10.027, 5.271], [3.523, 3.583, 8.037], [0.782, 0.818, 9.781], [5.782, 3.796, 13.565], [0.068, 4.646, 12.32], [8.828, 9.22, 11.789], [2.605, 4.09, 5.565], [10.39, 8.672, 8.468], [1.836, 0.56, 11.027], [8.786, 6.41, 11.393], [7.208, 2.603, 11.303], [8.537, 0.134, 11.078], [9.423, 4.905, 11.25], [1.323, 4.971, 5.939], [8.034, 4.657, 5.662], [4.728, 7.453, 6.086], [4.507, 6.543, 8.539], [7.152, 0.854, 8.786], [3.943, 8.838, 6.382], [2.528, 7.671, 10.197], [4.949, 4.838, 6.387], [10.089, 4.727, 9.77], [9.481, 3.463, 7.486], [6.614, 1.457, 5.589], [8.233, 0.871, 7.567], [0.058, 4.29, 5.2], [7.591, 10.197, 9.804], [5.849, 3.087, 12.085], [3.835, 7.877, 9.203], [1.112, 4.947, 7.568], [1.286, 8.006, 5.92], [9.845, 0.985, 10.534], [2.926, 2.957, 10.854], [4.82, 10.1, 5.955], [6.773, 6.34, 7.353], [8.219, 3.849, 11.45], [10.09, 7.953, 9.859], [9.26, 3.594, 5.869], [5.319, 1.043, 6.445], [2.964, 2.593, 9.165], [3.323, 8.926, 12.7], [3.305, 1.267, 11.065], [9.29, 6.03, 7.55], [9.034, 8.709, 5.841], [0.013, 8.662, 5.192], [8.076, 6.075, 6.469], [2.578, 8.879, 5.531], [1.52, 6.485, 5.442], [8.101, 0.973, 5.944], [5.865, 9.278, 13.354], [3.543, 7.785, 11.558], [9.601, 7.826, 11.405], [3.595, 6.352, 12.233], [3.565, 8.89, 7.961], [4.25, 2.17, 6.049], [4.088, 0.232, 14.649], [7.76, 1.222, 11.997], [6.903, 5.417, 23.102], [4.115, 3.166, 19.031], [4.191, 5.654, 23.202], [4.856, 9.223, 19.503], [8.124, 7.228, 14.29], [0.988, 4.063, 17.513], [7.052, 3.202, 14.45], [4.308, 1.752, 23.241], [8.215, 0.303, 23.244], [8.827, 3.672, 16.301], [0.089, 5.175, 21.202], [8.642, 7.785, 19.622], [4.173, 7.575, 18.309], [6.973, 7.345, 22.415], [1.409, 3.61, 21.632], [5.27, 7.367, 23.634], [10.489, 3.535, 23.221], [2.593, 9.182, 16.602], [9.106, 9.352, 18.398], [9.286, 1.789, 19.182], [7.087, 5.692, 16.472], [10.377, 7.449, 14.525], [8.341, 1.308, 20.907], [1.342, 6.84, 17.61], [9.566, 9.125, 23.037], [3.568, 5.143, 16.997], [0.505, 5.522, 18.992], [6.242, 3.084, 17.028], [5.7, 1.926, 18.594], [8.032, 8.103, 23.808], [8.318, 6.227, 21.271], [9.181, 5.154, 22.795], [5.698, 2.001, 21.808], [2.014, 2.256, 18.456], [2.722, 2.161, 22.159], [4.901, 5.441, 21.387], [0.123, 7.486, 19.932], [2.337, 5.067, 22.639], [2.986, 0.044, 23.401], [8.49, 9.058, 21.326], [6.393, 3.923, 21.653], [3.082, 1.988, 16.725], [0.315, 1.255, 18.011], [7.725, 1.481, 18.089], [10.264, 6.814, 23.281], [4.181, 8.981, 22.871], [3.933, 5.231, 19.082], [6.012, 7.19, 17.35], [4.638, 3.702, 23.716], [5.499, 0.062, 23.361], [8.026, 3.341, 22.7], [5.907, 5.568, 18.692], [9.37, 3.735, 19.11], [7.662, 4.45, 18.111], [1.793, 3.835, 19.709], [9.392, 1.846, 22.578], [9.923, 5.544, 14.993], [0.213, 0.397, 23.189], [3.402, 9.336, 21.001], [7.888, 5.214, 14.769], [6.835, 0.161, 21.735], [2.934, 7.161, 16.316], [4.308, 0.742, 12.169], [2.884, 7.395, 23.097], [1.695, 0.265, 21.668], [6.775, 3.437, 19.761], [1.301, 6.872, 21.89], [5.806, 8.816, 21.468], [0.306, 1.849, 21.028], [2.383, 6.192, 20.072], [0.843, 8.841, 22.004], [5.968, 0.355, 19.913], [4.293, 3.649, 14.225], [4.92, 7.438, 15.626], [6.528, 8.176, 14.59], [8.9, 6.128, 18.456], [7.069, 8.654, 16.349], [2.259, 4.685, 12.73], [8.602, 9.691, 16.559], [2.194, 0.633, 19.655], [1.668, 3.719, 14.88], [0.938, 9.159, 18.228], [3.647, 0.168, 16.353], [7.611, 2.191, 15.994], [0.196, 7.725, 12.585], [0.185, 4.118, 15.9], [1.798, 6.85, 14.77], [6.624, 8.203, 19.059], [10.144, 8.832, 15.925], [4.717, 0.127, 17.868], [8.27, 0.62, 15.523], [3.286, 3.648, 15.806]]}, "structure_after_r2SCAN": {"cell_angstrom": [10.5, 10.5, 29.0], "elements": "O O O Si O O Si Si O O O O O O Si O O Si Si O O O Si O O Si Si Si Si O O O Si Si O O O O O O O O O Si O Si O O O O O O Si Si Si O Si O Si O Si O O Si O Si Si O O O O O O O Hf Hf O O O Hf O O O Hf O Hf Hf O O O O Hf O Hf O O Hf O Hf O Hf O O Hf O Hf O O O O O O Hf O O O O Hf Hf Hf O O O O O Hf O Hf O O O Hf Hf Hf O O Hf O Hf O O O O O O O Ga O O Pr Ga O O Pr Ga Ga O Ga O O O O O Ga", "tags": "01010100010011000111100111110000001010000111001100110011100000001111001121211112211112222111111121111222212212222111221122211112121121122122112111111111111111111111", "positions_angstrom": [[1.491, 1.993, 8.814], [3.841, 1.221, 9.458], [9.067, 2.102, 5.308], [4.591, 9.934, 13.158], [9.126, 8.83, 7.466], [6.452, 5.339, 13.482], [10.117, 4.784, 8.19], [3.852, 3.66, 6.477], [1.049, 8.034, 7.533], [4.811, 8.304, 10.471], [8.272, 7.332, 5.466], [5.706, 0.946, 8.035], [7.13, 2.239, 9.694], [0.556, 10.112, 8.771], [5.2, 6.271, 7.092], [8.322, 10.027, 5.271], [3.523, 3.583, 8.037], [0.796, 0.806, 9.784], [5.902, 3.819, 13.463], [0.173, 4.673, 12.312], [8.842, 9.198, 11.778], [2.605, 4.09, 5.565], [10.39, 8.672, 8.468], [1.875, 0.531, 11.012], [8.846, 6.386, 11.405], [7.286, 2.604, 11.27], [8.549, 0.113, 11.076], [9.511, 4.897, 11.254], [1.323, 4.971, 5.939], [8.034, 4.657, 5.662], [4.728, 7.453, 6.086], [4.507, 6.543, 8.539], [7.152, 0.854, 8.786], [3.943, 8.838, 6.382], [2.571, 7.65, 10.216], [4.949, 4.838, 6.387], [10.137, 4.715, 9.766], [9.481, 3.463, 7.486], [6.614, 1.457, 5.589], [8.233, 0.871, 7.567], [0.058, 4.29, 5.2], [7.592, 10.197, 9.803], [5.911, 3.13, 11.978], [3.851, 7.881, 9.196], [1.112, 4.947, 7.568], [1.286, 8.006, 5.92], [9.867, 0.966, 10.552], [2.994, 2.911, 10.842], [4.82, 10.1, 5.955], [6.773, 6.34, 7.353], [8.342, 3.803, 11.476], [10.093, 7.935, 9.844], [9.26, 3.594, 5.869], [5.319, 1.043, 6.445], [2.97, 2.573, 9.146], [3.432, 8.876, 12.696], [3.36, 1.202, 11.009], [9.29, 6.03, 7.55], [9.034, 8.709, 5.841], [0.013, 8.662, 5.192], [8.076, 6.075, 6.469], [2.578, 8.879, 5.531], [1.52, 6.485, 5.442], [8.101, 0.973, 5.944], [6.013, 9.17, 13.22], [3.631, 7.743, 11.536], [9.634, 7.817, 11.395], [3.753, 6.298, 12.167], [3.565, 8.89, 7.961], [4.25, 2.17, 6.049], [4.331, 0.214, 14.532], [7.769, 1.209, 11.982], [7.088, 5.276, 22.931], [4.296, 3.024, 18.9], [4.375, 5.514, 23.031], [5.043, 9.083, 19.335], [8.322, 7.141, 14.187], [1.162, 3.909, 17.359], [7.162, 3.147, 14.304], [4.492, 1.611, 23.07], [8.399, 0.162, 23.073], [8.983, 3.534, 16.115], [0.27, 5.034, 21.026], [8.832, 7.666, 19.445], [4.353, 7.455, 18.15], [7.157, 7.204, 22.245], [1.593, 3.47, 21.462], [5.454, 7.226, 23.464], [10.673, 3.394, 23.05], [2.77, 9.066, 16.421], [9.26, 9.279, 18.264], [9.456, 1.613, 18.999], [7.292, 5.571, 16.336], [10.547, 7.371, 14.443], [8.53, 1.16, 20.742], [1.516, 6.72, 17.438], [9.75, 8.984, 22.866], [3.732, 5.025, 16.875], [0.691, 5.405, 18.817], [6.386, 2.94, 16.866], [5.864, 1.784, 18.432], [8.216, 7.962, 23.638], [8.502, 6.086, 21.1], [9.366, 5.013, 22.625], [5.883, 1.86, 21.638], [2.166, 2.138, 18.293], [2.906, 2.02, 21.989], [5.086, 5.301, 21.216], [0.308, 7.381, 19.745], [2.521, 4.926, 22.468], [3.17, -0.097, 23.23], [8.675, 8.917, 21.156], [6.577, 3.782, 21.483], [3.257, 1.879, 16.589], [0.489, 1.116, 17.816], [7.889, 1.356, 17.916], [10.449, 6.673, 23.111], [4.365, 8.84, 22.7], [4.119, 5.087, 18.952], [6.188, 7.05, 17.193], [4.823, 3.561, 23.545], [5.683, -0.079, 23.191], [8.21, 3.201, 22.529], [6.084, 5.424, 18.535], [9.536, 3.557, 18.935], [7.841, 4.305, 17.957], [2.004, 3.718, 19.552], [9.577, 1.705, 22.408], [10.105, 5.486, 14.982], [0.398, 0.256, 23.018], [3.591, 9.221, 20.844], [8.098, 5.11, 14.636], [7.019, 0.021, 21.565], [3.108, 7.045, 16.161], [4.424, 0.66, 12.044], [3.069, 7.254, 22.926], [1.879, 0.124, 21.497], [6.956, 3.294, 19.602], [1.485, 6.731, 21.719], [5.99, 8.675, 21.297], [0.493, 1.718, 20.854], [2.562, 6.078, 19.918], [1.027, 8.7, 21.834], [6.155, 0.216, 19.748], [4.415, 3.659, 14.112], [5.094, 7.296, 15.47], [6.673, 8.027, 14.434], [9.095, 5.98, 18.315], [7.227, 8.534, 16.208], [2.402, 4.618, 12.657], [8.739, 9.599, 16.419], [2.324, 0.449, 19.459], [1.827, 3.604, 14.745], [1.092, 9.054, 18.037], [3.82, 0.053, 16.205], [7.738, 2.078, 15.799], [0.286, 7.754, 12.519], [0.338, 3.974, 15.754], [1.975, 6.734, 14.611], [6.814, 8.049, 18.904], [10.322, 8.76, 15.844], [4.879, -0.006, 17.723], [8.398, 0.502, 15.351], [3.432, 3.55, 15.69]]}, "notes_on_the_results": {"known_limit": "Where our DFT code holds a lanthanide's 4f shell in the core, it uses pslibrary's PAW files with an added f projector. That projector was set by agreement with VASP, so a repeat in VASP isn't wholly independent. "}, "run_times": ["melt and quench of 2 cells with the learned potential PET-MAD, 64 runs (164 atoms): 2,189 to 5,315 s each on 4 vCPUs (AMD EPYC, Intel Xeon).", "r²SCAN relaxation in our DFT code, 127 runs (164 atoms): 112 to 1,288 s each on 16 vCPUs (AMD EPYC, Intel Xeon).", "HSE06 single point in our DFT code, 4 runs (164 atoms): 423 to 804 s each on 16 vCPUs (AMD EPYC, Intel Xeon).", "r²SCAN relaxation in our DFT code (164 atoms): 599 s on 16 vCPUs (AMD EPYC)."]}